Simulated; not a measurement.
{"material": "amorphous W₅₅Mo₄₀N₅", "family": "amorphous metals", "design": {"base": "W", "second": "Mo", "second_percent": 40, "third": "N", "third_percent": 5, "fourth": null, "fourth_percent": 0}, "nominal_atomic_percent": {"Mo": 40.0, "N": 5.0, "W": 55.0}, "method": "One cell of this glass, which learned potentials quenched from the melt and DFT then relaxed. One cell's values scatter about the glass's. Where there is nitrogen, springs keep its atoms from pairing while a cell is hot, so a real melt might lose that nitrogen as gas. So fast a quench leaves more disorder than a real glass has, and the composition may really crystallise or unmix. VASP then calculated the cells in r²SCAN at one k-point, without spin. A cell counts as relaxed if no force is over 0.15 eV/Å. For the moduli, our DFT code relaxed the atoms of this cell further, to a tolerance of 0.01 eV/Å, in r²SCAN at one k-point, at VASP's volume and with spin treated as in VASP. No atom moved by more than 0.01 Å. Our DFT code then relaxed the atoms again under each of six strains, at ±1%. A cell gives no moduli if an atom then moves by over 0.15 Å. One k-point is coarse for a metal, so a finer mesh could move the moduli either way. The moduli are Voigt's averages, an upper bound. Neighbours are counted within the mean of their solid-angle shells (but within 0.4 Å of the sum of their covalent radii for a pair with N), and their means are over the atoms. The mean bond length averages each kind of bond's median. The formation energy is from the elements' crystals and molecules, whose runs had their own cutoff and k-meshes, with no correction.", "check_against_measurements": {"summary": "Against measurements on amorphous metals, this method's mean error, and its root-mean-square error in a change, were: density 3% high and 9% (31 cases); Young's modulus 9% low and 17% (58 cases, and 2 with no value). Over amorphous materials of all sorts, they were 1% high and 2% for 50 bond lengths, and 1% high and 13% for 53 coordination numbers. No formation energy or thermal conductivity was compared. Magnetisations were compared almost only for alloys rich in Fe, Co and Ni. The spins start parallel, so a dilute alloy can keep a moment here and really be no ferromagnet, as Co₄₅Y₅₅ did, with 0.12 T. Moduli for which DFT relaxed the atoms under strain, as here, weren't compared with measurements. In those that were, a learned potential proposed how the atoms shift, which relaxes them less fully, and so gives stiffer values. So this record's method is probably further below measured moduli, on average, than that comparison shows.", "properties": {"density": {"bar": "missed, with an error in a change of 9%, against a bar of 5.5% and 80% for predicting no change", "least_change_taken_as_resolved": "10%"}, "Young's modulus": {"bar": "unchecked", "least_change_taken_as_resolved": "22%"}}}, "atoms_in_the_cell": {"Mo": 40, "N": 4, "W": 55}, "density_g_per_cm3": 14.713, "youngs_modulus_gpa": 156.906, "mean_coordination": 12.545, "mean_bond_length_angstrom": 2.861, "formation_energy_ev_per_atom": 0.369, "bulk_modulus_gpa": 262.021, "shear_modulus_gpa": 56.03, "failures": [], "structure_from_the_learned_potential": {"cubic_cell_side_angstrom": 11.668, "positions_angstrom": {"Mo": [[3.623, 9.394, 8.129], [4.199, 9.464, 10.941], [1.379, 7.864, 7.485], [4.499, 4.919, 8.509], [8.138, 1.24, 1.002], [4.464, 7.235, 3.907], [7.007, 5.69, 2.894], [1.125, 10.731, 7.068], [9.926, 3.836, 5.901], [7.651, 4.407, 0.439], [10.598, 9.435, 2.305], [8.121, 9.411, 8.575], [5.696, 6.553, 10.893], [4.753, 1.715, 5.296], [7.119, 8.074, 3.864], [2.863, 5.201, 11.218], [2.079, 0.796, 4.95], [8.095, 10.105, 1.743], [2.888, 9.283, 5.176], [8.554, 5.536, 4.756], [5.857, 11.184, 0.8], [11.298, 11.46, 4.63], [10.862, 6.532, 6.077], [2.575, 2.234, 7.174], [8.251, 0.5, 8.178], [3.649, 9.611, 2.182], [8.497, 7.301, 1.067], [0.599, 7.148, 10.283], [2.425, 3.224, 4.014], [9.377, 4.29, 10.311], [0.901, 3.854, 6.11], [6.221, 6.09, 5.915], [8.285, 11.02, 10.77], [0.327, 4.723, 10.918], [2.794, 3.024, 9.705], [6.99, 3.228, 6.015], [6.944, 4.665, 9.147], [3.987, 4.375, 5.94], [8.427, 8.149, 6.167], [2.478, 11.433, 0.473]], "N": [[0.928, 11.453, 9.022], [3.313, 10.917, 3.917], [10.4, 1.446, 8.504], [11.041, 2.896, 10.748]], "W": [[2.863, 0.218, 9.136], [5.2, 3.726, 3.633], [6.968, 8.903, 10.974], [10.672, 10.99, 9.133], [1.942, 6.349, 5.293], [6.941, 1.779, 10.355], [0.176, 3.014, 8.788], [3.27, 3.013, 1.182], [5.806, 8.272, 1.638], [11.457, 8.922, 5.229], [0.841, 4.028, 1.71], [6.828, 11.471, 6.197], [9.803, 4.989, 2.067], [3.914, 7.05, 6.797], [8.913, 1.328, 5.318], [5.201, 3.764, 10.81], [11.273, 1.477, 6.699], [1.074, 1.804, 11.248], [10.582, 8.33, 8.215], [5.411, 2.032, 8.161], [3.948, 0.853, 2.666], [8.78, 2.986, 8.039], [8.496, 5.876, 7.544], [3.261, 7.318, 9.617], [9.746, 7.472, 3.527], [5.027, 5.409, 1.446], [1.971, 5.252, 8.197], [0.026, 5.393, 3.86], [11.166, 2.647, 3.952], [5.438, 10.416, 4.016], [9.738, 0.55, 2.783], [8.643, 10.235, 4.347], [1.024, 1.395, 2.267], [1.293, 9.594, 9.777], [5.798, 10.924, 9.144], [1.435, 7.934, 3.189], [8.297, 3.134, 3.188], [6.8, 0.994, 3.533], [9.683, 1.466, 10.386], [5.88, 2.487, 1.376], [11.0, 11.339, 0.5], [4.401, 1.106, 11.047], [5.732, 9.044, 6.324], [11.626, 6.798, 1.25], [9.769, 10.552, 6.669], [1.196, 9.099, 0.649], [2.714, 5.475, 2.732], [11.0, 5.481, 8.404], [10.368, 2.643, 1.056], [8.637, 6.808, 10.117], [3.178, 7.376, 0.882], [1.393, 10.614, 2.993], [6.042, 7.58, 8.53], [10.069, 8.955, 11.069], [4.084, 11.43, 6.757]]}}, "structure_relaxed_by_dft": {"cubic_cell_side_angstrom": 11.649, "positions_angstrom": {"Mo": [[3.576, 9.365, 8.13], [4.167, 9.451, 10.962], [1.321, 7.886, 7.481], [4.501, 4.996, 8.527], [8.127, 1.201, 0.972], [4.455, 7.18, 3.952], [7.006, 5.569, 2.931], [1.145, 10.86, 7.12], [9.984, 3.813, 5.907], [7.621, 4.228, 0.498], [10.571, 9.427, 2.248], [8.053, 9.495, 8.557], [5.675, 6.552, 10.889], [4.777, 1.711, 5.336], [7.122, 8.044, 3.898], [2.895, 5.151, 11.182], [2.207, 0.584, 4.968], [8.008, 10.031, 1.823], [2.876, 9.235, 5.212], [8.584, 5.538, 4.794], [5.809, 11.152, 0.829], [11.312, 11.526, 4.569], [10.849, 6.587, 6.027], [2.489, 2.128, 7.122], [8.212, 0.614, 8.161], [3.647, 9.473, 2.177], [8.453, 7.214, 1.03], [0.444, 7.139, 10.23], [2.371, 3.018, 4.064], [9.389, 4.491, 10.4], [0.966, 4.041, 6.105], [6.222, 6.124, 5.951], [8.276, 11.059, 10.738], [0.395, 4.681, 10.98], [2.753, 2.98, 9.6], [6.996, 3.332, 5.988], [6.969, 4.73, 9.228], [3.989, 4.372, 6.015], [8.439, 8.229, 6.117], [2.504, 11.393, 0.504]], "N": [[0.948, 0.003, 9.153], [3.367, 10.781, 3.864], [10.277, 1.516, 8.381], [11.141, 2.884, 10.71]], "W": [[2.956, 0.214, 9.087], [5.139, 3.646, 3.681], [6.958, 8.91, 10.979], [10.653, 11.128, 9.145], [1.924, 6.397, 5.291], [6.868, 1.738, 10.368], [0.063, 3.103, 8.704], [3.2, 2.91, 1.1], [5.815, 8.157, 1.668], [11.463, 8.972, 5.175], [0.916, 4.142, 1.765], [6.947, 11.291, 6.146], [9.756, 4.917, 2.035], [3.873, 7.054, 6.84], [8.913, 1.362, 5.338], [5.148, 3.747, 10.792], [11.378, 1.539, 6.633], [0.967, 1.389, 10.773], [10.512, 8.417, 8.181], [5.378, 2.06, 8.136], [3.949, 0.804, 2.664], [8.667, 3.15, 8.033], [8.51, 5.933, 7.505], [3.159, 7.377, 9.709], [9.701, 7.46, 3.512], [5.052, 5.338, 1.468], [1.972, 5.295, 8.256], [0.015, 5.414, 3.794], [11.169, 2.684, 3.898], [5.483, 10.274, 3.969], [9.71, 0.545, 2.73], [8.759, 10.236, 4.316], [1.027, 1.382, 2.19], [1.25, 9.669, 9.746], [5.755, 10.913, 9.159], [1.34, 7.833, 3.076], [8.336, 3.025, 3.175], [6.789, 0.914, 3.578], [9.566, 1.658, 10.31], [5.865, 2.455, 1.435], [11.12, 11.267, 0.507], [4.39, 1.09, 11.037], [5.709, 9.001, 6.348], [11.251, 6.857, 1.105], [9.8, 10.607, 6.69], [1.206, 8.945, 0.581], [2.88, 5.292, 2.984], [10.964, 5.541, 8.371], [10.461, 2.597, 1.013], [8.639, 6.92, 10.015], [3.156, 7.221, 0.979], [1.404, 10.54, 2.914], [5.994, 7.596, 8.577], [10.064, 9.034, 11.027], [4.213, 11.375, 6.74]]}}, "run_times": ["tight r²SCAN relaxation in our DFT code, 5 runs (99 to 101 atoms): 48 to 111 s each on 16 vCPUs (AMD EPYC, Intel Xeon).", "r²SCAN relaxations in our DFT code at a strain of each sign, 17 runs (99 to 101 atoms): 71 to 238 s each on 16 vCPUs (AMD EPYC, Intel Xeon)."]}